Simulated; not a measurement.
{"formula": "Ga2SbAs", "space_group": "I-42d", "property": "Bader charges", "method": {"name": "r²SCAN+rVV10, with Bader's analysis of the density", "program": "our DFT code", "known_error": "In our tests on over 100 crystals, our DFT code's and VASP's mean charges of an element differed by 0.01 e in the median, and by about 0.3 e at most, in perchlorates, where our DFT code's match a calculation with all the electrons."}, "notes": ["A Bader charge is not an oxidation state: in a salt it's usually smaller, and in an alloy it also counts how the atoms share the space.", "Our own script averages the atoms' charges, and gives any maximum of the density on a bond between two like atoms of a non-metal or metalloid to those atoms.", "The values leave out spin–orbit coupling.", "The remaining notes are on the crystal's structure and ground state.", "Without spin–orbit coupling, a narrow gap in r²SCAN+rVV10 of a compound of Sb, Te, Hg or Tl can be too wide as well as too narrow.", "With spin–orbit coupling a gap in r²SCAN+rVV10 is usually too narrow, so it needn't be nearer the real one than the gap without."], "values": {"mean_charges_e": {"Ga": 0.56, "Sb": -0.39, "As": -0.73}, "mean_basin_volumes_Å3": {"Ga": 18.5, "Sb": 35.1, "As": 29.2}}, "structure": {"cell": {"a": 5.88, "c": 11.717}, "sites": [["Ga", "8d", 0.2749, 0.25, 0.125], ["Sb", "4a", 0, 0, 0], ["As", "4b", 0, 0, 0.5]], "relaxed_in": "r²SCAN+rVV10", "starting_structure": "a calculated one from the Alexandria database"}, "ground_state": {"method": "r²SCAN+rVV10", "program": "our DFT code", "energy_above_hull_meV_per_atom": 17, "magnetic_order": "none"}, "run_times": {"this_property": ["Our DFT code, r²SCAN+rVV10 single point with Bader charges (8 atoms, 200 k-points): 25 s on 4 vCPUs (AMD EPYC)."]}}